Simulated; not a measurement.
{"formula": "UTeF", "space_group": "P-6m2", "property": "electric field gradients and quadrupole couplings", "method": {"name": "r²SCAN", "program": "dft", "known_error": "In our tests on 74 crystals, none a known magnet or with a U, 83 quadrupole couplings lay typically 10% from the measured ones, but small ones can be far off, and in four salts with nearly degenerate d orbitals Fe's Mössbauer splittings were mostly 1.6 to 3 times too large."}, "notes": ["The gradients are for atoms at rest. Vzz is the tensor's principal value of largest size.", "Spin–orbit coupling is left out, which can move the gradients at and beside U and Te. In our tests it moved some heavy elements' by next to nothing, and Bi's in Bi₂Se₃ by over half.", "The gradients are those of the magnetic state, whose order, uneven filling of the orbitals or slight distortion can give a site a gradient or an asymmetry that the structure's symmetry forbids. Where it makes a site's atoms differ, the largest is given.", "The remaining notes are on the crystal's structure and ground state.", "A partly filled 5f shell has several states in r²SCAN, and a calculation can end in one that is up to 0.1 eV per atom above the lowest, with another gap and another ranking of the magnetic orders. In our tests, r²SCAN's volumes for metals with moments on uranium ran from 4% too small to 7% too large.", "DFT can miss strong correlation in the 5f bands of uranium, so the real states at the Fermi level may be quite different.", "Without a U, r²SCAN can turn an insulating oxide or halide with moments into a metal.", "r²SCAN can give a metal moments that are too large, or that the real one lacks, and can choose the wrong order."], "caution": "Some of these results are doubtful; see the notes after them.", "values": {"sites": {"U": {"Vzz_1e21_V_per_m2": null}, "Te": {"Vzz_1e21_V_per_m2": 7.19, "asymmetry": 0.13}, "F": {"Vzz_1e21_V_per_m2": -5.99, "asymmetry": 0.02, "Vzz_axis": "along c"}}}, "structure": {"cell": {"a": 4.287, "c": 4.412}, "sites": [["U", "1a", 0, 0, 0], ["Te", "1d", "1/3", "2/3", 0.5], ["F", "1e", "2/3", "1/3", 0]], "relaxed_in": "r²SCAN", "starting_structure": "a calculated one from the Alexandria database"}, "ground_state": {"method": "r²SCAN", "program": "dft", "energy_above_hull_meV_per_atom": 0, "magnetic_order": "ferromagnetic", "kind_of_order_is_decided_in_this_method": false}, "notes_on_the_results": {"notes": ["In 10²¹ V/m², Vzz comes out as +19.6 (asymmetry 0.41) at U. That isn't given as a value, since the f shell may be partly filled, and this calculation can't be relied on for which of its orbitals are filled.", "By Löwdin's projections, F's p orbital along the axis of Vzz holds 1.91 electrons, and the two across it 1.82 each on average. These counts move charge from anions to cations, so they compare only between sites with like neighbours, and to about 0.03 electron. In our tests an imbalance of under 0.2 electron followed the gradient poorly.", "At Te, a coarser mesh of k-points may change the gradient by up to a quarter, or by 0.04 × 10²¹ V/m² where it is small.", "The remaining notes are on the crystal's structure and ground state.", "The ground state's moments on uranium are the spins alone, without the orbital moments that spin–orbit coupling brings. The real moments on uranium, and their order, may be quite different, and in many such metals they vanish.", "A distortion to a lower symmetry strains the crystal by up to 0.3% and shifts atoms by up to 0.04 Å, which is averaged out in the structure that is given.", "Spin–orbit coupling takes the ground state's density of states at the Fermi level from 0.05 to 0.20 per eV per atom."]}, "run_times": {"this_property": ["r²SCAN single point with electric field gradients, 2 runs (12 atoms, spin-polarised): 3.4 min (320 k-points) and 5.6 min (672 k-points) on 16 vCPUs (Intel Xeon).", "r²SCAN single point (12 atoms, 320 k-points, spin-polarised): 3.1 min on 16 vCPUs (Intel Xeon).", "Together these used 3.2 vCPU-hours."]}}